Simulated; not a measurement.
{"formula": "C10H20MoN2O2", "space_group": "P-1", "property": "spin–orbit splittings at the band edges", "method": {"name": "r²SCAN with spin–orbit coupling", "program": "dft", "known_error": "In our tests on 11 semiconductors with no atom heavier than tellurium, r²SCAN's split-off energies were typically 5% under the measured ones (in Carrier and Wei, arXiv:cond-mat/0403409), while its gaps are usually too narrow, and its spin splittings have had only one test against measurement (Sakano et al., arXiv:1205.3005)."}, "notes": ["The bands, and so the gap, were made self-consistent with spin–orbit coupling, with no atom moved.", "The crystal has an inversion, which with time reversal keeps every level twofold, so no band's spins are split.", "Coordinates of k are in the reciprocal axes of the conventional cell.", "The remaining notes are on the crystal's structure and ground state.", "In a crystal of molecules, the gap in r²SCAN+rVV10 was typically 35 to 45% narrower than by G₀W₀ in our tests."], "values": {"r²SCAN_gap_without_the_coupling_eV": 2.4, "r²SCAN_gap_with_the_coupling_eV": 2.4, "valence_top_at": "Γ", "conduction_bottom_at": "zone-boundary point k = (0.5, 0, 0)", "valence_spin_splitting_meV": 0, "valence_spin_splitting_coefficient_α_eV_Å": 0, "conduction_spin_splitting_meV": 0, "conduction_spin_splitting_coefficient_α_eV_Å": 0}, "structure": {"cell": {"a": 8.101, "b": 8.866, "c": 9.364, "alpha": 68.63, "beta": 76.44, "gamma": 66.1}, "sites": [["N", "2i", 0.1643, 0.1976, 0.394], ["N", "2i", 0.2177, 0.0052, 0.6337], ["H", "2i", 0.0453, 0.5439, 0.374], ["H", "2i", 0.0865, 0.4908, 0.7291], ["H", "2i", 0.0669, 0.6192, 0.1704], ["H", "2i", 0.0736, 0.3092, 0.0974], ["H", "2i", 0.0757, 0.0691, 0.9028], ["H", "2i", 0.159, 0.7598, 0.9063], ["H", "2i", 0.2406, 0.1682, 0.8323], ["H", "2i", 0.2338, 0.413, 0.0147], ["H", "2i", 0.2771, 0.9792, 0.9938], ["H", "2i", 0.3069, 0.1854, 0.1068], ["H", "2i", 0.3003, 0.3552, 0.5287], ["H", "2i", 0.3257, 0.3479, 0.2669], ["H", "2i", 0.3527, 0.591, 0.2373], ["H", "2i", 0.3474, 0.6696, 0.7831], ["H", "2i", 0.3811, 0.6862, 0.9565], ["H", "2i", 0.4394, 0.153, 0.6386], ["H", "2i", 0.4519, 0.9158, 0.7458], ["H", "2i", 0.5074, 0.5409, 0.3683], ["H", "2i", 0.4838, 0.2176, 0.4387], ["H", "2i", 0.4904, 0.7158, 0.1933], ["Mo", "2i", 0.0253, 0.9117, 0.6072], ["C", "2i", 0.0468, 0.5136, 0.2704], ["C", "2i", 0.1947, 0.3411, 0.2639], ["C", "2i", 0.2036, 0.3097, 0.112], ["C", "2i", 0.2216, 0.0437, 0.8825], ["C", "2i", 0.2498, 0.1385, 0.5205], ["C", "2i", 0.268, 0.7692, 0.3648], ["C", "2i", 0.2989, 0.7507, 0.8594], ["C", "2i", 0.3079, 0.931, 0.7754], ["C", "2i", 0.3748, 0.2199, 0.5325], ["C", "2i", 0.415, 0.6461, 0.2877], ["O", "2i", 0.1793, 0.9175, 0.2802], ["O", "2i", 0.2349, 0.7236, 0.511]], "relaxed_in": "r²SCAN+rVV10", "starting_structure": "a measured one from the Crystallography Open Database"}, "ground_state": {"method": "r²SCAN+rVV10", "program": "dft", "energy_above_hull_meV_per_atom": 113, "magnetic_order": "none"}, "notes_on_the_results": {"notes": ["Without the coupling, neither edge is a threefold level that lies clear of the other bands, so no split-off energy is given.", "The remaining notes are on the crystal's structure and ground state.", "Its volume ends 6% smaller than in the measured structure from which it began. The calculation leaves out thermal and zero-point expansion."]}, "run_times": {"this_property": ["r²SCAN single point, 2 runs (70 atoms): 7 s (3×3×3 k-mesh) and 44 s (80 k-points) on 16 vCPUs.", "r²SCAN single point with band energies, 2 runs (70 atoms, 3×3×3 k-mesh): 16 s (bands at 30 k-points) and 70 s (bands at 97 k-points) on 16 vCPUs (Intel Xeon).", "r²SCAN+SOC single point with band energies (70 atoms, 3×3×3 k-mesh, with a search for the band edges over many further k-points): 35 s on 16 vCPUs (Intel Xeon).", "Together these used 46 vCPU-minutes."]}}